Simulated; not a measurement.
{"formula": "NiBSe3", "space_group": "C2/m", "property": "electric field gradients and quadrupole couplings", "method": {"name": "r²SCAN+rVV10", "program": "our DFT code", "known_error": "In our tests on 74 crystals, 83 quadrupole couplings of various elements lay typically 10% from the measured ones, and within 25% four times in five, though small ones can be far off."}, "notes": ["The gradients are for atoms at rest. Vzz is the tensor's principal value of largest size. A coupling is the size of eQVzz/h, for the isotope's tabulated quadrupole moment Q (Stone, IAEA, INDC(NDS)-0833, 2021). A site's number counts its element's sites in the structure's order.", "The gradient at Ni is less sure than the known error says. In our repeats of gradients over 0.3 × 10²¹ V/m² that passed our other checks, our DFT code's and VASP's sizes differed by over a quarter at 17 of 48 sites of Ni and 12 of 44 of Ir, against 4% of all others."], "caution": "The crystal's structure or ground state is in some doubt; see the notes after the results.", "structure": {"cell": {"a": 5.802, "b": 10.04, "c": 6.479, "beta": 107.37}, "sites": [["Ni", "4g", 0, 0.1666, 0], ["B", "4i", 0.4543, 0, 0.8637], ["Se", "4i", 0.2383, 0, 0.2329], ["Se", "8j", 0.2473, 0.3298, 0.2311]], "relaxed_in": "r²SCAN+rVV10", "starting_structure": "a calculated one, made by putting other elements into a structure from the Materials Project or the Crystallography Open Database and relaxing it with the learned potential PET-OMat"}, "values": {"sites": {"Ni": {"Vzz_1e21_V_per_m2": 1.7, "asymmetry": 0.05, "isotope": "61Ni", "quadrupole_coupling_size_MHz": 6.64, "highest_NQR_line_MHz": 3.32}, "B": {"Vzz_1e21_V_per_m2": -1.48, "asymmetry": 0.02, "Vzz_axis": "towards a neighbouring B", "isotope": "11B", "quadrupole_coupling_size_MHz": 1.45, "highest_NQR_line_MHz": 0.724}, "Se1": {"Vzz_1e21_V_per_m2": -15.0, "asymmetry": 0.45}, "Se2": {"Vzz_1e21_V_per_m2": -15.2, "asymmetry": 0.43}}}, "ground_state": {"method": "r²SCAN+rVV10", "program": "our DFT code", "energy_above_hull_meV_per_atom": 27, "magnetic_order": "none"}, "notes_on_the_results": {"notes": ["By Löwdin's projections, B's p orbital along the axis of Vzz holds 0.92 electrons, and the two across it 0.76 each on average. These counts move charge from anions to cations, so they compare only between sites with like neighbours, and to about 0.03 electron. In our tests an imbalance of under 0.2 electron followed the gradient poorly.", "The remaining notes are on the crystal's structure and ground state.", "In r²SCAN+rVV10, a gap as narrow as this crystal's is often half the real one, or less."]}, "run_times": {"this_property": ["Our DFT code, r²SCAN+rVV10 single point with electric field gradients (10 atoms, 245 k-points): 9 s on 16 vCPUs (AMD EPYC).", "Our DFT code, r²SCAN+rVV10 single point (10 atoms, 245 k-points): 11 s on 16 vCPUs (AMD EPYC).", "Together these used 5.3 vCPU-minutes."]}}